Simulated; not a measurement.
{"formula": "Tl4ScPu3S8", "space_group": "R-3m", "property": "relaxed structure and formation energy", "method": {"name": "r²SCAN+rVV10", "program": "dft", "known_error": "On compounds of Pa to Cm in our tests, with or without rVV10, it missed over 50 measured formation enthalpies by 0.07 to 0.08 eV per atom and 147 volumes by 2.2% on average."}, "notes": ["A learned potential took the relaxation's first steps, and DFT finished it. No distortion of lower symmetry was looked for, except any that an order of spins or orbitals brings, so the crystal may be unstable against one.", "The values with spin–orbit coupling rest on a further run, with no atom moved and the spins started along c. All the others leave it out. With Pa to Cm we haven't tested the coupling's effect on the formation energy against measurement, and it can differ much between functionals and between programs.", "The hull is built from a list of measured and predicted phases of these elements, in the same method. Most of those were relaxed by a learned potential and then loosely by DFT, which in a few left the potential's cell as it was.", "In our tests the cohesive energies of 22 transition metals missed by 0.4 eV per atom on average, and a compound carries its elements' errors in proportion.", "In our tests the cohesive energies of Th to Cm missed by up to 1 eV per atom.", "Without spin–orbit coupling, which lowers free atoms of Tl, Pb, Bi and Po, the cohesive energy is too high.", "The density takes Pu's mass number as 244.", "A label such as Tl1 counts that element's sites, in the structure's order.", "Our list of phases has no other structure of this formula, so none was compared.", "A partly filled 5f shell has several states in r²SCAN, and a calculation can end in one that is up to 0.1 eV per atom above the lowest, with another gap and another ranking of the magnetic orders.", "The moments on plutonium are the spins alone, without the orbital moment, which opposes the spin and is usually as large or larger. The real moments on plutonium, and their order, may be quite different, or they may vanish. With five 5f electrons plutonium's real moment is about 1 μB at most, and with six it is zero, so a larger spin here doesn't mean a larger real moment.", "Plutonium has no stable isotope, so this crystal is radioactive.", "r²SCAN+rVV10 can choose the wrong magnetic order, or give one to a crystal that really has none."], "caution": "Some of these results are doubtful; see the notes after them.", "values": {"formation_energy_eV_per_atom": -1.532, "energy_above_hull_meV_per_atom": 7, "cohesive_energy_eV_per_atom": 4.62, "band_gap_eV": 0.65, "density_g_per_cm3": 7.43, "volume_Å3_per_atom": 25.87, "magnetic_order": "antiferromagnetic", "kind_of_order_is_decided_in_this_method": true, "net_moment_μB_per_formula_unit": 0.0, "formation_energy_with_spin_orbit_eV_per_atom": -1.483, "band_gap_with_spin_orbit_eV": 0.55, "dimensions_of_bonding": 3, "is_polar": false, "nearest_neighbours_Å": {"Sc–S": 2.64, "Pu–S": 2.77, "Tl–S": 3.19}, "neighbours": {"Tl1": "6 S at 3.31 Å [TlS₆ octahedron, angles 79 to 101°]", "Tl2": "6 S at 3.19 Å [TlS₆ octahedron, angles 74 to 106°]", "Sc": "6 S at 2.64 Å [ScS₆ octahedron]", "Pu": "6 S (2 at 2.77 and 4 at 2.79 Å) [PuS₆ octahedron, angles 82 to 98°]", "S1": "3 Pu at 2.77 Å and 3 Tl at 3.19 Å", "S2": "1 Sc at 2.64 Å, 2 Pu at 2.79 Å and 3 Tl (2 at 3.19 and 1 at 3.31 Å)"}, "lowest_mixture_of_other_formulas": [{"formula": "TlPuS2", "space_group": "R-3m", "share_of_atoms": 0.75, "formation_energy_eV_per_atom": -1.515, "structure_is_from": "Alexandria"}, {"formula": "TlScS2", "space_group": "P6_3/mmc", "share_of_atoms": 0.25, "formation_energy_eV_per_atom": -1.608, "structure_is_from": "the Materials Project"}], "energy_above_that_mixture_meV_per_atom": 7}, "structure": {"cell": {"a": 8.038, "c": 22.194}, "sites": [["Tl", "3a", 0, 0, 0], ["Tl", "9e", 0.5, 0, 0], ["Sc", "3b", 0, 0, 0.5], ["Pu", "9d", 0.5, 0, 0.5], ["S", "6c", 0, 0, 0.2348], ["S", "18h", 0.1585, 0.8415, 0.5655]], "relaxed_in": "r²SCAN+rVV10", "before_relaxation": {"source": "a calculated one from the Alexandria database", "space_group": "R-3m", "cell": {"a": 8.033, "c": 22.382}, "sites": [["Tl", "3a", 0, 0, 0], ["Tl", "9e", 0.5, 0, 0], ["Sc", "3b", 0, 0, 0.5], ["Pu", "9d", 0.5, 0, 0.5], ["S", "6c", 0, 0, 0.2318], ["S", "18h", 0.1603, 0.8397, 0.5641]]}}, "notes_on_the_results": {"notes": ["Through its 6 S, Tl1 shares edges with 6 Tl and 6 Pu, and corners with 6 Sc. Through its 6 S, Tl2 shares edges with 6 Tl, 2 Sc and 4 Pu, and corners with 6 Pu. Through its 6 S, Sc shares edges with 6 Tl and 6 Pu, and corners with 6 Tl. Through its 6 S, Pu shares edges with 6 Tl, 2 Sc and 4 Pu, and corners with 6 Tl.", "The formation energy is relative to hcp Tl, hcp Sc (ferromagnetic in r²SCAN+rVV10, unlike the real metal; the moments lower that metal by about 40 meV per Sc atom), distorted δ-Pu (not its usual form, antiferromagnetic in r²SCAN+rVV10, unlike the real metal) and orthorhombic S₈.", "Whether the band gap is direct is left open, since the calculated cell, of 32 atoms, is nearly 8 copies of a smaller one, whose bands it folds together. r²SCAN puts the filled 5f levels of plutonium too high and the empty ones too low, so the real gap may be much wider than r²SCAN's.", "Spin–orbit coupling changes the gap by at most a third, and on average narrows the direct gaps by under a third of the least one, so the bands are taken not to be inverted by it. Its band edges weren't searched for again with spin–orbit coupling, so its gap with that may be too wide."]}, "run_times": {"relaxation_and_ground_state": ["The learned potential PET-OMat, first guess at the structure, which DFT may not use (16 atoms): 19 s on 4 vCPUs (Intel Xeon).", "r²SCAN+rVV10 single point (16 atoms, 25 k-points, spin-polarised): 84 s on 4 vCPUs (Intel Xeon).", "r²SCAN+rVV10 single point, 7 runs (spin-polarised): from 24 s (16 atoms, 4×4×4 k-mesh, light settings) to 14 min (32 atoms, 32 k-points, light settings) on 16 vCPUs, summing to 26 min.", "r²SCAN+rVV10 relaxation, 3 runs (spin-polarised): from 1.9 min (16 atoms, 100 k-points, 2 steps) to 3.7 min (16 atoms, 4×4×4 k-mesh, 8 steps) on 16 vCPUs, summing to 8.6 min.", "r²SCAN+rVV10 single point with band energies, 3 runs (32 atoms, spin-polarised): from 66 s (25 k-points, bands at 8 k-points) to 2.5 min (50 k-points, bands at 28 k-points) on 16 vCPUs, summing to 4.8 min.", "r²SCAN+rVV10+SOC single point with band energies (32 atoms, 25 k-points, bands at 8 k-points): 16 min on 16 vCPUs (Intel Xeon).", "Together these used 15 vCPU-hours."]}}